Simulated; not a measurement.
{"series": "The ions of RuCp₂₋ₙHₙ, in the gas", "what_changes": "the number of Cp ligands that H replaces, n", "about": "These values are gathered from the members' own records, and the series may have further members that aren't given here. A pair of members is compared in the methods that have both. The methods disagree on it if two put it in opposite orders, each by more than any stated margin, and it's otherwise too close to tell if one is within that margin. Signs are counted likewise. A percentage is null where the mean size is within the margin. Agreement between methods doesn't show that they're right.", "quantities": [{"quantity": "the vertical ionisation energy, in eV", "methods_and_checks": ["Single points in PySCF, in a triple-zeta basis with diffuse functions (quadruple zeta for CCSD(T)), on ωB97X-D3(BJ) structures, with a shared spin–orbit shift and, unless the value is vertical, zero-point energy. A member may never have been made. The check that follows covers only the members that are marked as within it. On 24 measured vertical ionisation energies of transition metals' compounds (d⁰ and d¹⁰ halides and oxides, metallocenes and two carbonyls), ωB97M-V is off by a mean of 0.22 eV (2.3%), which passes the limit of 5% that was set beforehand, as do its trends."], "members": [{"member": "RuCp2", "note": "It's within the check.", "ωB97M-V": 7.31, "PBE0-D3(BJ)": 7.28, "r²SCAN-D4": 7.34, "B2GP-PLYP-D3(BJ)": 7.46}, {"member": "RuCpH", "ωB97M-V": 7.38, "PBE0-D3(BJ)": 7.3, "r²SCAN-D4": 7.27, "B2GP-PLYP-D3(BJ)": 7.44, "CCSD(T)": 7.49}, {"member": "RuH2", "ωB97M-V": 8.36, "PBE0-D3(BJ)": 8.32, "r²SCAN-D4": 8.37, "B2GP-PLYP-D3(BJ)": 8.35, "CCSD(T)": 8.29}], "agreement": {"margin": 0.05, "all methods": {"on_each_member's_sign": {"agree": 3, "disagree": 0}, "on_each_pair's_order": {"agree": 2, "disagree": 1}}, "PBE0-D3(BJ) against ωB97M-V": {"on_each_member's_sign": {"agree": 3, "disagree": 0}, "on_each_pair's_order": {"agree": 2, "disagree": 0, "too_close_to_tell": 1}, "mean_difference": -0.05, "mean_absolute_difference_as_percent_of_the_mean_size": 0.7, "mean_absolute_difference_in_changes_between_members_as_percent_of_their_mean_size": 4.8}, "r²SCAN-D4 against ωB97M-V": {"on_each_member's_sign": {"agree": 3, "disagree": 0}, "on_each_pair's_order": {"agree": 2, "disagree": 1}, "mean_difference": -0.0233, "mean_absolute_difference_as_percent_of_the_mean_size": 0.7, "mean_absolute_difference_in_changes_between_members_as_percent_of_their_mean_size": 13.3}, "B2GP-PLYP-D3(BJ) against ωB97M-V": {"on_each_member's_sign": {"agree": 3, "disagree": 0}, "on_each_pair's_order": {"agree": 2, "disagree": 0, "too_close_to_tell": 1}, "mean_difference": 0.0667, "mean_absolute_difference_as_percent_of_the_mean_size": 1.0, "mean_absolute_difference_in_changes_between_members_as_percent_of_their_mean_size": 15.2}, "CCSD(T) against ωB97M-V": {"on_each_member's_sign": {"agree": 2, "disagree": 0}, "on_each_pair's_order": {"agree": 1, "disagree": 0}, "mean_difference": 0.02, "mean_absolute_difference_as_percent_of_the_mean_size": 1.1, "mean_absolute_difference_in_changes_between_members_as_percent_of_their_mean_size": 18.4}}}, {"quantity": "the adiabatic ionisation energy, in eV", "methods_and_checks": ["Single points in PySCF, in a triple-zeta basis with diffuse functions (quadruple zeta for CCSD(T)), on ωB97X-D3(BJ) structures, with a shared spin–orbit shift and, unless the value is vertical, zero-point energy. A member may never have been made. Each ion has the lowest form that any start reached. Other isomers weren't searched for, and may lie lower. The check that follows covers only the members that are marked as within it. On 23 measured adiabatic ionisation energies of transition metals' compounds (small oxides, carbonyls, Cp compounds and three monofluorides), ωB97M-V is off by a mean of 0.22 eV (2.9%), which passes the limit of 5% that was set beforehand, as do its trends."], "members": [{"member": "RuCp2", "ωB97M-V": 7.14, "PBE0-D3(BJ)": 7.13, "r²SCAN-D4": 7.13, "B2GP-PLYP-D3(BJ)": 7.29}, {"member": "RuCpH", "ωB97M-V": 7.11, "PBE0-D3(BJ)": 7.04, "r²SCAN-D4": 7.0, "B2GP-PLYP-D3(BJ)": 7.15, "CCSD(T)": 7.21}, {"member": "RuH2", "note": "RuH2⁺ has 1 new H–H contact at a bonding distance (0.82 Å). So this value isn't comparable with an intact ion's.", "ωB97M-V": 7.32, "PBE0-D3(BJ)": 7.45, "r²SCAN-D4": 7.69, "B2GP-PLYP-D3(BJ)": 7.34, "CCSD(T)": 7.42}], "agreement": {"margin": 0.05, "all methods": {"on_each_member's_sign": {"agree": 3, "disagree": 0}, "on_each_pair's_order": {"agree": 1, "disagree": 0, "too_close_to_tell": 2}}, "PBE0-D3(BJ) against ωB97M-V": {"on_each_member's_sign": {"agree": 3, "disagree": 0}, "on_each_pair's_order": {"agree": 2, "disagree": 0, "too_close_to_tell": 1}, "mean_difference": 0.0167, "mean_absolute_difference_as_percent_of_the_mean_size": 1.0, "mean_absolute_difference_in_changes_between_members_as_percent_of_their_mean_size": 95.2}, "r²SCAN-D4 against ωB97M-V": {"on_each_member's_sign": {"agree": 3, "disagree": 0}, "on_each_pair's_order": {"agree": 2, "disagree": 0, "too_close_to_tell": 1}, "mean_difference": 0.0833, "mean_absolute_difference_as_percent_of_the_mean_size": 2.3, "mean_absolute_difference_in_changes_between_members_as_percent_of_their_mean_size": 228.6}, "B2GP-PLYP-D3(BJ) against ωB97M-V": {"on_each_member's_sign": {"agree": 3, "disagree": 0}, "on_each_pair's_order": {"agree": 1, "disagree": 0, "too_close_to_tell": 2}, "mean_difference": 0.07, "mean_absolute_difference_as_percent_of_the_mean_size": 1.0, "mean_absolute_difference_in_changes_between_members_as_percent_of_their_mean_size": 61.9}, "CCSD(T) against ωB97M-V": {"on_each_member's_sign": {"agree": 2, "disagree": 0}, "on_each_pair's_order": {"agree": 1, "disagree": 0}, "mean_difference": 0.1, "mean_absolute_difference_as_percent_of_the_mean_size": 1.4, "mean_absolute_difference_in_changes_between_members_as_percent_of_their_mean_size": 0.0}}}, {"quantity": "the adiabatic electron affinity, in eV", "methods_and_checks": ["Single points in PySCF, in a triple-zeta basis with diffuse functions (quadruple zeta for CCSD(T)), on ωB97X-D3(BJ) structures, with a shared spin–orbit shift and, unless the value is vertical, zero-point energy. A member may never have been made. Each ion has the lowest form that any start reached. Other isomers weren't searched for, and may lie lower. The check that follows covers only the members that are marked as within it. On 36 measured adiabatic electron affinities of transition metals' compounds (mostly oxides and carbonyls, with only two halides), ωB97M-V is off by a mean of 0.20 eV (9.8%), which passes the limit of 12% that was set beforehand, as do its trends."], "members": [{"member": "RuCp2", "note": "No form of RuCp2⁻ was found that holds its electron and lies less than 1 eV above RuCp2, in ωB97X-D3(BJ) and without zero-point energy."}, {"member": "RuCpH", "note": "The quartet of RuCpH⁻ lies too close to its doublet to be sure of its spin. In the reference determinant of B2GP-PLYP-D3(BJ), RuCpH⁻ is a mixture of spins (⟨S²⟩ is 1.02, against 0.75 for a pure doublet), which makes B2GP-PLYP-D3(BJ) less sure. Its own record has more doubts."}, {"member": "RuH2", "ωB97M-V": 1.06, "PBE0-D3(BJ)": 0.87, "r²SCAN-D4": 0.85, "B2GP-PLYP-D3(BJ)": 0.98, "CCSD(T)": 1.07}]}, {"quantity": "the peak of the total cross section for ionisation by electrons, in Å²", "methods_and_checks": ["The binary-encounter-Bethe (BEB) model, on PySCF's Hartree–Fock orbitals with its threshold moved to DFT's ionisation energy, or on G₀W₀'s levels from ωB97X-D3(BJ). Both have core potentials beyond Ne. On 1 measured peak cross section of a transition metal's compound, BEB on Hartree–Fock's levels is off by 0.30 Å² (2.0%), but that is too few to judge."], "members": [{"member": "RuCp2", "BEB on Hartree–Fock's levels": 28.2, "BEB on G₀W₀'s levels": 32.2}, {"member": "RuCpH", "BEB on Hartree–Fock's levels": 17.0, "BEB on G₀W₀'s levels": 20.0}, {"member": "RuH2", "BEB on Hartree–Fock's levels": 7.44, "BEB on G₀W₀'s levels": 8.46}], "agreement": {"BEB on G₀W₀'s levels against BEB on Hartree–Fock's levels": {"on_each_member's_sign": {"agree": 3, "disagree": 0}, "on_each_pair's_order": {"agree": 3, "disagree": 0}, "mean_difference": 2.67, "mean_absolute_difference_as_percent_of_the_mean_size": 15.2, "mean_absolute_difference_in_changes_between_members_as_percent_of_their_mean_size": 14.4}}}, {"quantity": "the mean static electronic polarisability, in Å³", "methods_and_checks": ["ωB97M-V without its VV10 term, in PySCF, with all electrons in x2c-TZVPPall and diffuse functions. The polarisability is the electronic part alone, from the dipole in small static fields. The check that follows covers only the members that are marked as within it. On 16 measured polarisabilities (of hydrides, halides, three metallocenes and OsO4), ωB97M-V is off by a mean of 0.31 Å³ (3.6%), which passes the limit of 6% that was set beforehand, as do its trends."], "members": [{"member": "RuCp2", "note": "It's within the check.", "ωB97M-V": 19.5}, {"member": "RuCpH", "ωB97M-V": 12.9}, {"member": "RuH2", "ωB97M-V": 6.13}]}]}